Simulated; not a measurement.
{"formula": "Y4Pd2Zn", "space_group": "R-3m", "property": "plasma frequency and Fermi velocity", "method": {"name": "r²SCAN", "program": "The DFT code and BoltzTraP2 26.3.1", "known_error": "In our tests on 28 metals, its plasma frequencies missed the measured ones by 13% in the median and were mostly too high, most of all in the magnets Fe and FeSn, at 1.7 and 2.6 times the measured."}, "notes": ["BoltzTraP2 interpolated the bands from 132 irreducible k-points. The sums over the Fermi surface are at 300 K, without spin–orbit coupling. The plasma frequency is Drude's, unscreened. All electrons are taken to have one mean free path λ, which isn't calculated. Correlations that make electrons heavier are left out."], "structure": {"cell": {"a": 4.944, "c": 24.101}, "sites": [["Y", "6c", 0, 0, 0.1266], ["Y", "6c", 0, 0, 0.3774], ["Pd", "6c", 0, 0, 0.2503], ["Zn", "3a", 0, 0, 0]], "relaxed_in": "r²SCAN", "starting_structure": "a calculated one from the Alexandria database"}, "values": {"plasma_frequency_eV": 3.35, "rms_fermi_velocity_1e5_m_per_s": 4.17, "resistivity_times_mean_free_path_1e-16_ohm_m2": 19.1, "lowest_plasma_frequency_eV": 3.29, "highest_plasma_frequency_eV": 3.47, "resistivity_times_mean_free_path_along_best_axis_1e-16_ohm_m2": 18.1, "resistivity_times_mean_free_path_along_worst_axis_1e-16_ohm_m2": 19.6}, "ground_state": {"method": "r²SCAN", "program": "dft", "energy_above_hull_meV_per_atom": 73, "magnetic_order": "none"}, "notes_on_the_results": {"notes": ["The plasma frequency is 3.29 eV in the ab plane and 3.47 along c, with a root mean square of 3.35. On their own k-mesh, these sums have 0.60 states per eV and atom at the Fermi level.", "The resistivity times λ is 19.6 × 10⁻¹⁶ Ω m² in the ab plane and 18.1 along c, with a harmonic mean of 19.1."]}, "run_times": {"this_property": ["r²SCAN single point with band energies, 2 runs (7 atoms, 256 k-points): 20 s (bands at 58 k-points) and 28 s (bands at 132 k-points) on 4 vCPUs (Intel Xeon).", "r²SCAN single point with band energies (7 atoms, 256 k-points, bands at 320 k-points): 8 s on 16 vCPUs (AMD EPYC).", "BoltzTraP2, band interpolation and Boltzmann transport, 2 runs (7 atoms, 6 bands): 5 s (58 irreducible k-points) and 5 s (132 irreducible k-points) on 4 vCPUs (Intel Xeon).", "Together these used 6.0 vCPU-minutes."]}}